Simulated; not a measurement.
{"formula": "GeAs4Te7", "space_group": "P-3m1", "property": "point defect", "of": {"defect": "Te vacancy", "site": ["Te", "2d", "1/3", "2/3", 0.6472]}, "method": {"name": "DD-RSH-CAM supercell at one k-point, with the atoms held where r²SCAN+rVV10 left them after a search in PBEsol, and corrected for its size", "program": "VASP 6.6.1, with our DFT code for the band gap and the permittivities, and pydefect 0.10.1 for the correction", "known_error": "Seven anion vacancies' levels were 0.2 eV from measured ones on average."}, "notes": ["Those differ slightly, which adds to the error of any difference between the runs, and can by itself fail a check.", "The remaining notes are on the crystal's structure and ground state.", "The ground state's two gaps alone don't show whether spin–orbit coupling has inverted the bands.", "With spin–orbit coupling a gap in r²SCAN+rVV10 is usually too narrow, unless the bands are inverted, so it needn't be nearer the real one than the gap without."], "caution": "Some of these results are doubtful; see the notes after them.", "values": {"host_band_gap_eV": 0.36, "stable_charges": null, "transition_levels": [{"charges": "+2/0", "above_valence_band_eV": null, "below_conduction_band_eV": null}]}, "structure": {"cell": {"a": 4.076, "c": 23.176}, "sites": [["Ge", "1a", 0, 0, 0], ["As", "2d", "1/3", "2/3", 0.1556], ["As", "2d", "1/3", "2/3", 0.421], ["Te", "1b", 0, 0, 0.5], ["Te", "2c", 0, 0, 0.223], ["Te", "2d", "1/3", "2/3", 0.6472], ["Te", "2d", "1/3", "2/3", 0.9247]], "relaxed_in": "r²SCAN+rVV10", "starting_structure": "a calculated one from the Materials Project"}, "ground_state": {"method": "r²SCAN+rVV10", "program": "our DFT code", "energy_above_hull_meV_per_atom": 21, "magnetic_order": "none"}, "notes_on_the_results": {"notes": ["Charges from +2 to 0 were calculated, in a supercell of 84 atoms whose images lie 10.8 Å apart. There, at one mean-value k-point, away from Γ, VASP relaxed nine defect structures with PBEsol, and then, with r²SCAN+rVV10, the best at each charge that the defect held. A relaxation stops, often at its first step in the second functional, once it is predicted to gain under 4 meV more in the first or 8 meV in the second, and that gain is counted. One that runs out of steps may have up to 50 meV left. The size correction (after Kumagai and Oba) uses a static permittivity taken as 46 to over 200 by axis. In our DFT code's perturbation theory with r²SCAN a polar vibration is imaginary, at 66i cm⁻¹, perhaps only for want of k-points, and that vibration is taken as real and very soft. That functional gives this crystal a direct gap of only 0.43 eV, so the permittivity is a rough one, from a coarse k-mesh that avoids the points of high symmetry. Of three sites it is on the one that is lowest at a charge of +2, by 0.30 and 0.31 eV in PBEsol. Its other charges were started only there, and on another site its levels may differ. Of the four sites that Te has, only three were calculated.", "VASP then ran DD-RSH-CAM on two of the defect's structures and on the perfect cell, with the atoms held. Those are the states that were stable in r²SCAN or might become so, and the hybrid hasn't tested any other charge. The valence-band top is the perfect cell's highest level, moved by r²SCAN's step from its k-point to the true top, and the gap of 0.4 eV is DD-RSH-CAM's by our DFT code. These values leave out spin–orbit coupling, which narrows the ground state's gap by 0.19 eV. DD-RSH-CAM's share of exact exchange falls from 100% at short range to 2% at long range, which is the inverse of the crystal's electronic permittivity, and is half way between at 0.4 Å.", "As the Fermi level rises through the gap, the defect's charge seems to go from +2 to 0. (+2/0) isn't settled: at a charge of +1, not every starting structure settled in the search for a distortion that traps its electron. Whatever that state's energy, the charges +2 and 0 cross 0.17 eV above the valence-band top and 0.20 eV below the conduction-band bottom. The charge of 0 may not be stable at all, since the state at a charge of +1 may lie lower. No negative state was found to be stable in the gap.", "Counting from the valence-band top, the study from r²SCAN+rVV10's energies, in HSE06's gap of 0.5 eV, has (+2/0) unsettled at 0.18 eV.", "At a charge of +2, its 3 nearest As (at first 2.84 Å away) move about 0.25 Å outwards. At a charge of 0, its 3 nearest As (at first 2.84 Å away) move by up to 0.2 Å outwards and 0.3 Å inwards.", "No run was made at a negative charge, since the search stops where PBEsol shows no level of the defect's own for more electrons, so such a state isn't ruled out. Not every starting structure settled in the search for a distortion that traps an electron at a charge of +2, so a lower state at a charge of +1 may have been missed.", "The remaining notes are on the crystal's structure and ground state.", "In r²SCAN+rVV10, a gap as narrow as this crystal's is often half the real one, or less."]}, "run_times": {"this_property": ["Our DFT code, r²SCAN DFPT permittivity and Born charges with their ground state (12 atoms, 144 k-points, 972-point k-mesh for the density and further k-points of its own for the field's response): 2.5 min on 16 vCPUs (AMD EPYC).", "Our DFT code, RPA@r²SCAN dielectric matrix at one q-point with its ground state (12 atoms, 4 k-points, 1,391 empty bands, 150 eV screening cutoff): 39 s on 16 vCPUs (AMD EPYC).", "Our DFT code, DD-RSH-CAM single point (12 atoms, 98 k-points): 1.8 min on 16 vCPUs (AMD EPYC).", "Our DFT code, DD-RSH-CAM's screened stand-in single point with band energies (12 atoms, 98 k-points, bands at 7 k-points): 4.8 min on 16 vCPUs (AMD EPYC).", "Our DFT code, r²SCAN single point, 2 runs (12 atoms): 7 s (36 k-points) and 11 s (144 k-points) on 4 vCPUs (AMD EPYC).", "Our DFT code, r²SCAN single point with band energies, 4 runs (12 atoms, 144 k-points): from 9 s (bands at 85 k-points) to 16 s (bands at 107 k-points) on 16 vCPUs (AMD EPYC), summing to 51 s.", "Our DFT code, r²SCAN single point with band energies, 2 runs (12 atoms): 12 s (144 k-points, bands at 29 k-points) and 12 s (98 k-points, bands at 4 k-points) on 4 vCPUs (AMD EPYC).", "Our DFT code, HSE06 single point with band energies (12 atoms, 98 k-points, bands at 7 k-points): 4.5 min on 16 vCPUs (AMD EPYC).", "Our DFT code, r²SCAN DFPT permittivity and Born charges with their ground state (12 atoms, 27 k-points): 3.0 min on 16 vCPUs (AMD EPYC).", "Our DFT code, r²SCAN DFPT Γ-point phonons with their ground state (12 atoms, 27 k-points): 8.7 min on 16 vCPUs (AMD EPYC).", "pydefect, finite-size charge corrections, 9 runs: 3 to 4 s each on 4 vCPUs, summing to 29 s.", "Its runs, timed or not, include those on the perfect crystal, and the semilocal search for the defect's structures."]}}